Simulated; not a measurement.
{"formula": "LaTiSb2", "space_group": "P4/nmm", "property": "Bader charges", "method": {"name": "r²SCAN+rVV10, with Bader's analysis of the density", "program": "our DFT code", "known_error": "In our tests on over 100 crystals, our DFT code's and VASP's mean charges of an element differed by 0.01 e in the median, and by about 0.3 e at most, in perchlorates, where our DFT code's match a calculation with all the electrons."}, "notes": ["Sites are numbered by element in the order of the structure's list, and are given only where an element's atoms differ by 0.05 e or more.", "A Bader charge is not an oxidation state: in a salt it's usually smaller, and in an alloy it also counts how the atoms share the space.", "Our own script averages the atoms' charges, and gives any maximum of the density on a bond between two like atoms of a non-metal or metalloid to those atoms.", "Electrons between the atoms, as in an electride, count as an atom's unless the density has a maximum there.", "The values leave out spin–orbit coupling.", "The remaining notes are on the crystal's structure and ground state.", "r²SCAN+rVV10 can give a metal moments that are too large, or that the real one lacks, and can choose the wrong order."], "caution": "The crystal's structure or ground state is in some doubt; see the notes after the results.", "structure": {"origin_choice": 2, "cell": {"a": 4.308, "c": 11.454}, "sites": [["La", "2c", 0.25, 0.25, 0.2768], ["Ti", "2a", 0.75, 0.25, 0], ["Sb", "2b", 0.75, 0.25, 0.5], ["Sb", "2c", 0.25, 0.25, 0.8364]], "relaxed_in": "r²SCAN+rVV10", "starting_structure": "a calculated one from the Open Quantum Materials Database"}, "values": {"mean_charges_e": {"La": 1.46, "Ti": 0.9, "Sb": -1.18}, "charges_of_unlike_sites_e": {"Sb1": -0.6, "Sb2": -1.75}, "mean_basin_volumes_Å3": {"La": 23.3, "Ti": 15.4, "Sb": 33.8}}, "ground_state": {"method": "r²SCAN+rVV10", "program": "our DFT code", "energy_above_hull_meV_per_atom": 84, "magnetic_order": "antiferromagnetic", "kind_of_order_is_decided_in_this_method": false}, "notes_on_the_results": {"notes": ["The remaining notes are on the crystal's structure and ground state.", "The magnetic order is undecided, since the lowest states are too close to rank with confidence."]}, "run_times": {"this_property": ["Our DFT code, r²SCAN+rVV10 single point with Bader charges (16 atoms, 256 k-points, spin-polarised): 65 s on 16 vCPUs (Intel Xeon)."]}}